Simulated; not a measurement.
{"formula": "HgBeTe2", "space_group": "I-42d", "property": "electronic permittivity and Born charges", "method": {"name": "HSE06 perturbation theory, with the ions held, on the structure from r²SCAN+rVV10", "program": "dft", "known_error": "In our tests of HSE06 on 19 crystals without moments, the electronic permittivity was typically 2% from the measured one, and at worst 35% too low."}, "notes": ["Those differ slightly, which adds to the error of any difference between the runs, and can by itself fail a check.", "The indices and the reflectance, at normal incidence, hold well below the gap and above the vibrations, and the polarisability is by Clausius and Mossotti's relation. A single permittivity is a mean over directions, and the single index and the reflectance follow from the mean electronic permittivity. The principal indices are listed lowest first, and the birefringence is their spread.", "Tensors have x along a and y in the plane of a and b, and a Born tensor is that of the atom at its site's listed position, with a row for each direction of the field.", "The structure's stability wasn't tested in HSE06.", "The values leave out spin–orbit coupling.", "The remaining notes are on the crystal's structure and ground state.", "The gap in r²SCAN+rVV10 is typically 20 to 30% too narrow, by our tests.", "With spin–orbit coupling a gap in r²SCAN+rVV10 is usually too narrow, so it needn't be nearer the real one than the gap without."], "caution": "Some of these results are doubtful; see the notes after them.", "values": {"electronic_permittivity": 8.82, "refractive_index": 2.97, "principal_refractive_indices": [2.878, 3.014, 3.014], "birefringence": 0.137, "reflectance_below_the_gap": 0.246, "electronic_polarisability_Å3_per_formula_unit": 19.1, "electronic_permittivity_tensor": [[9.09, 0, 0], [0, 9.09, 0], [0, 0, 8.28]], "born_charges_e": [{"site": "Hg", "mean": 2.62, "tensor": [[2.71, -0.28, 0], [0.28, 2.71, 0], [0, 0, 2.44]]}, {"site": "Be", "mean": 1.51, "tensor": [[1.47, 0.32, 0], [-0.32, 1.47, 0], [0, 0, 1.6]]}, {"site": "Te", "mean": -2.07, "tensor": [[-2.1, 0, 0], [0, -2.09, 0.23], [0, 0.18, -2.02]]}]}, "structure": {"cell": {"a": 6.127, "c": 11.804}, "sites": [["Hg", "4a", 0, 0, 0], ["Be", "4b", 0, 0, 0.5], ["Te", "8d", 0.3021, 0.25, 0.125]], "relaxed_in": "r²SCAN+rVV10", "starting_structure": "a calculated one from the Alexandria database"}, "ground_state": {"method": "r²SCAN+rVV10", "program": "dft", "energy_above_hull_meV_per_atom": 13, "magnetic_order": "none"}, "notes_on_the_results": {"notes": ["The field's k-mesh was a little too coarse. So HSE06's response is corrected by two thirds of the change that r²SCAN shows from that mesh to a converged one, since HSE06's electronic permittivity changed by about that share in our tests. Uncorrected, the mean electronic permittivity is 8.70.", "Where the gap without exact exchange is narrow or closed, as it is here, HSE06's electronic permittivity can be far off."]}, "run_times": {"this_property": ["HSE06 single point (8 atoms, 36 k-points): 23 s on 16 vCPUs (AMD EPYC).", "HSE06 DFPT permittivity and Born charges with their ground state (8 atoms, 36 k-points): 15 min on 16 vCPUs (AMD EPYC).", "HSE06 DFPT permittivity and Born charges with their ground state (8 atoms, 147 k-points): 50 min on 32 vCPUs (AMD EPYC).", "r²SCAN DFPT permittivity and Born charges with their ground state (8 atoms, 36 k-points): 1.7 min on 4 vCPUs (AMD EPYC).", "r²SCAN DFPT permittivity and Born charges with their ground state (8 atoms, 147 k-points): 1.9 min on 16 vCPUs (AMD EPYC).", "r²SCAN DFPT permittivity and Born charges with their ground state (8 atoms, 5×5×5 k-mesh, 7×7×7 k-mesh for the density and further k-points of its own for the field's response): 41 s on 16 vCPUs (AMD EPYC).", "Together these used 32 vCPU-hours."]}}